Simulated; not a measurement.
{"formula": "Eu2Mo4O15", "space_group": "P-1", "property": "Bader charges", "method": {"name": "r²SCAN, with Bader's analysis of the density", "program": "our DFT code", "known_error": "In our tests on over 100 crystals, our DFT code's and VASP's mean charges of an element differed by 0.01 e in the median, and by about 0.3 e at most, in perchlorates, where our DFT code's match a calculation with all the electrons."}, "notes": ["Sites are numbered by element in the order of the structure's list, and are given only where an element's atoms differ by 0.05 e or more.", "A Bader charge is not an oxidation state: in a salt it's usually smaller, and in an alloy it also counts how the atoms share the space.", "Our own script averages the atoms' charges, and gives any maximum of the density on a bond between two like atoms of a non-metal or metalloid to those atoms.", "The remaining notes are on the crystal's structure and ground state.", "r²SCAN puts Eu's filled 4f levels too high, which narrows the gap of a compound of divalent Eu or closes it, and its volume can be 5% too small. It also binds trivalent Eu too weakly, by about 0.6 eV for each Eu atom beyond its usual error, in our test against measurement.", "Beside the open 4f shell of trivalent Ce, Eu or Yb, the gap in r²SCAN usually opens at the 4f levels, and was 4 to 8 times too narrow in our tests on five oxides.", "r²SCAN can choose the wrong magnetic order, or give one to a crystal that really has none."], "caution": "The crystal's structure or ground state is in some doubt; see the notes after the results.", "structure": {"cell": {"a": 9.366, "b": 10.968, "c": 11.5, "alpha": 104.55, "beta": 109.22, "gamma": 108.76}, "sites": [["Eu", "2i", 0.2136, 0.5561, 0.5888], ["Eu", "2i", 0.2354, 0.7236, 0.1765], ["Eu", "2i", 0.3345, 0.1596, 0.7984], ["Mo", "2i", 0.0689, 0.3699, 0.2023], ["Mo", "2i", 0.0847, 0.8113, 0.4481], ["Mo", "2i", 0.0888, 0.0331, 0.1819], ["Mo", "2i", 0.2668, 0.4836, 0.919], ["Mo", "2i", 0.4148, 0.2771, 0.5181], ["Mo", "2i", 0.4767, 0.0645, 0.1337], ["O", "1a", 0, 0, 0], ["O", "2i", 0.033, 0.4393, 0.3414], ["O", "2i", 0.0335, 0.6622, 0.4919], ["O", "2i", 0.0534, 0.4214, 0.8852], ["O", "2i", 0.0939, 0.0024, 0.8002], ["O", "2i", 0.1036, 0.2003, 0.6661], ["O", "2i", 0.1095, 0.8803, 0.1681], ["O", "2i", 0.1165, 0.7125, 0.9483], ["O", "2i", 0.149, 0.2456, 0.2255], ["O", "2i", 0.1885, 0.9664, 0.5926], ["O", "2i", 0.2215, 0.508, 0.1959], ["O", "2i", 0.2243, 0.8054, 0.3772], ["O", "2i", 0.2455, 0.1188, 0.3801], ["O", "2i", 0.2907, 0.5184, 0.7836], ["O", "2i", 0.3258, 0.1088, 0.1652], ["O", "2i", 0.3365, 0.3573, 0.9457], ["O", "2i", 0.3336, 0.7879, 0.7529], ["O", "2i", 0.341, 0.4034, 0.5483], ["O", "2i", 0.3817, 0.6457, 0.0646], ["O", "2i", 0.4151, 0.0587, 0.9605], ["O", "2i", 0.4168, 0.6644, 0.5213], ["O", "2i", 0.4551, 0.9266, 0.1979], ["O", "2i", 0.474, 0.235, 0.6601]], "relaxed_in": "r²SCAN", "starting_structure": "a measured one from the Crystallography Open Database"}, "values": {"mean_charges_e": {"Eu": 2.24, "Mo": 2.78, "O": -1.04}, "charges_of_unlike_sites_e": {"Mo1": 2.75, "Mo2": 2.75, "Mo3": 2.88, "Mo4": 2.76, "Mo5": 2.77, "Mo6": 2.79, "O1": -1.03, "O2": -1.08, "O3": -1.11, "O4": -1.06, "O5": -0.92, "O6": -1.05, "O7": -0.91, "O8": -1.02, "O9": -1.08, "O10": -1.02, "O11": -1.04, "O12": -1.03, "O13": -1.06, "O14": -1.04, "O15": -0.99, "O16": -1.05, "O17": -1.0, "O18": -1.02, "O19": -1.1, "O20": -1.14, "O21": -1.03, "O22": -1.11, "O23": -1.07}, "mean_basin_volumes_Å3": {"Eu": 14.9, "Mo": 10.5, "O": 16.2}}, "ground_state": {"method": "r²SCAN", "program": "our DFT code", "energy_above_hull_meV_per_atom": 2, "magnetic_order": "ferromagnetic", "kind_of_order_is_decided_in_this_method": false}, "notes_on_the_results": {"notes": ["The basins leave out 2% of the cell, where the density is under 0.001 electrons per bohr³.", "The remaining notes are on the crystal's structure and ground state.", "Its Eu has a moment of about 6 μB, which marks it as trivalent, or nearly so. The real trivalent ion has no moment in its ground state, since its orbital moment, which is left out here, cancels its spin. r²SCAN also puts its one empty majority-spin 4f level at or just above the Fermi level, which closes any real gap or makes it far too narrow.", "The magnetic order is undecided, since the lowest states are too close to rank with confidence."]}, "run_times": {"this_property": ["Our DFT code, r²SCAN single point with Bader charges (63 atoms, 48 k-points, spin-polarised): 36 min on 16 vCPUs (Intel Xeon)."]}}